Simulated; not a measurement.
{"formula": "SrO", "space_group": "Fm-3m", "property": "the gap and the moments in a hybrid functional", "method": {"name": "a hybrid functional, starting from the crystal as relaxed in r²SCAN", "program": "dft", "settings": {"hybrid": "PBE0"}, "run_in": "PBE0", "as_run": ["The DFT code calculated the crystal as relaxed in r²SCAN, with no atom moved, in PBE0, which has 25% exact exchange at every range, with the rest of exchange and correlation from PBE."], "in_general": "Bands and any moments are made self-consistent in the hybrid from the ground state's magnetic order, with atoms held and without spin–orbit coupling. The less a crystal screens, the more exact exchange it needs. In our tests against 125 nonmagnetic solids' measured gaps, HSE06 was mostly nearer where PBE0 gave under 5 eV, which averaged 0.5 too wide. PBE0 was nearer above. Beyond 6.5 eV both fell short. The DFT code gives the levels and the moments, and our own scripts find the band edges among them."}, "notes": ["The DFT code calculated the crystal as relaxed in r²SCAN, with no atom moved, in PBE0, which has 25% exact exchange at every range, with the rest of exchange and correlation from PBE."], "structure": {"cell": {"a": 5.16}, "sites": [["Sr", "4a", 0, 0, 0], ["O", "4b", 0.5, 0.5, 0.5]], "relaxed_in": "r²SCAN", "starting_structure": "a measured one from the Crystallography Open Database"}, "values": {"band_gap_by_PBE0_in_eV": 5.53}, "notes_on_the_results": {"notes": ["Band gap (PBE0): 5.53 eV, indirect, from Γ to X. The least direct gap is 5.63 eV, at X. r²SCAN's own gap is 3.80 eV, and its least direct gap is 3.88 eV."]}, "run_times": {"this_calculation": ["PBE0 single point with band energies (2 atoms, 5×5×5 k-mesh, bands at 3 k-points): 3 s on 16 vCPUs (AMD EPYC)."]}}